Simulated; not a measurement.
{"formula": "Au2Al2Sn", "space_group": "P6_3/mmc", "property": "surface energy and work function", "of": {"face": "(0 0 0 1)", "terminations": ["Sn, with Au at 1.48 Å beneath it as cut", "Au, with Al at 0.85 Å beneath it as cut"]}, "method": {"name": "r²SCAN on a slab", "program": "dft", "known_error": "In our r²SCAN tests, work functions were 0.2 eV too low on average and up to 0.7 (37 faces of 16 crystals), and five elements' mean surface energies within 21% of measurement; compounds' are untested."}, "notes": ["The surface stress is rough: in our test on one face of a metal, it went from 0.8 to 1.9 N/m with the mesh and the thickness.", "The cut breaks 19.2 Al–Sn (3.39 Å), 19.2 Au–Sn (2.87 Å) and 6.4 Au–Au (2.96 Å) bonds per nm², for the two new faces together.", "The slab's two sides differ, so its energy and stress are their means, and any pair of numbers is in the order of the terminations.", "The slab is bare and stoichiometric. A learned potential (PET-OMat) chose its cut and starting positions, from which r²SCAN relaxed it, with its middle held. A reconstruction may have been missed, and no other thickness was tried.", "The values leave out spin–orbit coupling."], "structure": {"cell": {"a": 4.252, "c": 12.71}, "sites": [["Au", "4f", "1/3", "2/3", 0.1334], ["Al", "4f", "1/3", "2/3", 0.5665], ["Sn", "2b", 0, 0, 0.25]], "relaxed_in": "r²SCAN", "starting_structure": "a calculated one, made by putting other elements into a structure from the Materials Project or the Crystallography Open Database and relaxing it with the learned potential PET-OMat", "slab": {"atoms": 10, "thickness_A": 12.7, "surface_cell": {"a": 4.25, "b": 4.25, "gamma": 120.0}}}, "values": {"mean_surface_energy_J_per_m2": 0.9, "work_function_eV": [4.28, 4.48], "mean_tensile_surface_stress_averaged_over_directions_N_per_m": -0.5, "outer_atoms_move_out_from_slab_middle_A": [{"Sn": -0.23}, {"Au": -0.16}]}, "ground_state": {"method": "r²SCAN", "program": "dft", "energy_above_hull_meV_per_atom": 9, "magnetic_order": "none"}, "notes_on_the_results": {"notes": ["Another cut of this face gives 0.9 J/m²."]}, "run_times": {"this_property": ["The learned potential PET-OMat, first guess at the structure, which DFT may not use (10 atoms): 7 s on 4 vCPUs (Intel Xeon).", "The learned potential PET-OMat, screening and relaxations of candidate slabs, 3 runs (at most 112 atoms): from 58 s (1 face) to 5.5 min (15 faces) on 16 vCPUs (AMD EPYC), summing to 7.6 min.", "r²SCAN relaxation in a fixed cell, 4 runs (cell with vacuum): from 15 s (10 atoms, 81 k-points, 4 steps) to 1.7 min (30 atoms, 27 k-points, 5 steps) on 16 vCPUs (Intel Xeon), summing to 3.7 min.", "r²SCAN single point, 4 runs (10 atoms): from 27 s (169 k-points, cell with vacuum) to 3.1 min (1,235 k-points) on 4 vCPUs (Intel Xeon), summing to 5.7 min.", "r²SCAN single point, 4 runs: from 21 s (20 atoms, 624 k-points) to 2.3 min (30 atoms, 65 k-points, cell with vacuum) on 16 vCPUs, summing to 4.0 min.", "Together these used 4.5 vCPU-hours.", "These runs were for 4 cuts of its faces together."]}}